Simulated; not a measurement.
{"title": "The residual resistivity of Mo (bcc) with In on sites of Mo, 12.0 for each 100 of all its sites", "composition, at.%": {"Mo": 88.0, "In": 12.0}, "the perfect crystal": "Mo (bcc), Im-3m (229)", "series": ["The residual resistivity of Mo (bcc) with In on sites of Mo", "The residual resistivity of Mo (bcc) with defects, about 12 for each 100 of all the crystal's sites", "The residual resistivity of metals with In on sites of the host, about 12 for each 100 of all the crystal's sites"], "method": "The Kubo–Greenwood formula, summed by our own script on the levels and velocities of plane-wave PAW DFT in VASP 6.6.1, in r²SCAN, PBEsol and LDA, all on structures that PBEsol relaxed at 400 eV on 2×2×2 k-points. Each method has one self-consistent run on each cell, on 8 other inequivalent k-points, at 400 eV, with a Gaussian smearing of 0.1 eV and the PBE PAW datasets Mo and In. The runs have no spin, and no moments were tried. A periodic cell conducts perfectly by itself, so each one's conductivity, as a mean over directions, was summed with an added scattering rate η of 0.1 to 0.5 eV (a Lorentzian's half width), and fitted to 1/(ρ + aη) + cη. The result is the cells' mean ρ, and the extrapolation is our own. The atoms are at rest, so it leaves out phonons, as well as grain boundaries, surfaces, spin–orbit coupling and localisation beyond the cell.", "structures found by": "Three supercells of different shapes each had 200 Mo sites. In each, 24 random Mo atoms were replaced by In. Each cell was shaken and relaxed on the learned potential PET-MAD, and PBEsol then relaxed its atoms and its cell. The disorder is frozen in, and wasn't annealed. We didn't calculate whether the crystal would hold so much, or would hold it in this form, so a real film may instead have other defects, clusters or a second phase.", "our tests": "We compared about 680 of our results with about 3 defects for each 100 sites, in PBEsol, with the dilute limit by another method and program, which they needn't match exactly. In hosts with ample carriers, about 530 defects with no spin gave a median of 0.99 times that limit, with four fifths between 0.78 and 1.22 times, and all between 0.3 and 2.5. Another 70 weak scatterers, whose limit is under 5 µΩ·cm, gave 0.8 to 2.3 times, and 34 that were run with spin 0.2 to 1.9. In semimetals and other hosts with few carriers, 46 gave 0.1 to 3.3 times. That leaves out the cases that we call unresolved and ten whose guests lay in another place, and no larger amount was compared. The functionals share these errors, so their spread is no bound on them.", "lab check": "This method narrowly passed its lab check on crystals. r²SCAN (or PBEsol, for three with moments) was off by a factor of 1.32 on average, where our limit for passing is 1.35, against the measured residual resistivities of 21 crystals with 2 to 26% of vacancies or solutes. It gave 0.6 to 1.3 times the measured value, but 3.5 times for one nitride whose perfect crystal is unstable. It put in the right order all ten pairs that differ only in amount, and whose measured values differ by over 20%. None had interstitials or exchanged atoms, and none was of NiAl, TiN, Ru, Mo, Rh or Ir.", "results": {"r²SCAN": {"the residual resistivity, in µΩ·cm": 92.3, "the same from each cell alone, µΩ·cm": [101, 91.7, 84.7], "the same from η of 0.2 to 0.6 eV, µΩ·cm": 94.2, "the same for the perfect crystal, which should give zero, µΩ·cm": 0.1, "states at the Fermi level, per eV and atom": 0.56, "the perfect crystal's states there": 0.52}, "PBEsol": {"the residual resistivity, in µΩ·cm": 88.9, "the same from each cell alone, µΩ·cm": [96.5, 89.5, 80.5], "the same from η of 0.2 to 0.6 eV, µΩ·cm": 90.7, "the same for the perfect crystal, which should give zero, µΩ·cm": 0.1, "states at the Fermi level, per eV and atom": 0.6, "the perfect crystal's states there": 0.57}, "LDA": {"the residual resistivity, in µΩ·cm": 87.8, "the same from each cell alone, µΩ·cm": [95.3, 88.7, 79.5], "the same from η of 0.2 to 0.6 eV, µΩ·cm": 89.6, "the same for the perfect crystal, which should give zero, µΩ·cm": 0.1, "states at the Fermi level, per eV and atom": 0.61, "the perfect crystal's states there": 0.57}}, "the methods' range, as % of their mean": 5, "the resistivity over the number of defects for each 100 of all the sites, µΩ·cm": {"r²SCAN": 7.7, "PBEsol": 7.4, "LDA": 7.3}, "each element's rough share of the states at the Fermi level within the atoms' spheres, in r²SCAN, %": {"Mo": 95, "In": 5}, "the relaxed cells, in PBEsol": {"density, g/cm³": 10.4, "the perfect crystal's density, g/cm³": 10.5, "swelling over the perfect crystal with as many sites, % by volume (unsure by 0.5 points or more)": 3.4, "the largest principal strain of any cell against the perfect crystal, at equal volumes, % (unsure by up to 2 points)": 0.1, "rms move of the atoms from their sites, Å": 0.09, "shortest and typical distance from an atom of the first element to the nearest of the second, Å": {"In–In": [2.78, 3.0], "In–Mo": [2.72, 2.76], "Mo–Mo": [2.51, 2.64]}}, "the first cell": {"vectors, Å": [[-3.163, -6.315, -12.629], [3.156, -12.615, 6.309], [-14.216, -1.58, 4.732]], "atoms, Å": [["Mo", -9.49, -18.93, -3.18], ["Mo", -7.75, -17.41, -4.69], ["Mo", -6.38, -15.81, -6.27], ["Mo", -6.32, -18.94, -3.17], ["Mo", -4.7, -17.36, -4.71], ["Mo", -3.21, -15.86, -6.22], ["Mo", -1.57, -17.36, -4.71], ["Mo", -14.21, -14.2, -4.71], ["Mo", -14.3, -17.32, -1.49], ["Mo", -12.57, -15.86, -3.2], ["Mo", -11.05, -14.12, -4.67], ["Mo", -9.52, -12.61, -6.35], ["Mo", -7.78, -11.02, -7.89], ["Mo", -6.33, -9.45, -9.44], ["Mo", -4.77, -7.89, -11.07], ["Mo", -10.98, -17.35, -1.48], ["Mo", -7.8, -14.1, -4.71], ["Mo", -6.36, -12.57, -6.27], ["Mo", -4.75, -11.04, -7.88], ["Mo", -3.23, -9.48, -9.5], ["Mo", -7.82, -17.38, -1.53], ["Mo", -6.33, -15.78, -3.12], ["Mo", -4.75, -14.2, -4.74], ["Mo", -3.23, -12.55, -6.23], ["Mo", -1.62, -10.99, -7.95], ["Mo", -4.74, -17.34, -1.58], ["Mo", -3.21, -15.79, -3.13], ["Mo", -1.68, -14.27, -4.75], ["Mo", -0.09, -15.71, -3.1], ["Mo", -15.79, -9.44, -6.28], ["Mo", -14.12, -7.97, -7.87], ["Mo", -14.24, -11.02, -4.75], ["Mo", -12.59, -9.48, -6.32], ["Mo", -11.09, -7.82, -7.92], ["Mo", -12.58, -12.62, -3.23], ["Mo", -11.04, -11.01, -4.64], ["Mo", -7.84, -7.82, -7.93], ["Mo", -6.36, -6.3, -9.46], ["Mo", -12.52, -15.88, 0.01], ["Mo", -11.09, -14.16, -1.53], ["Mo", -9.44, -12.64, -3.14], ["Mo", -7.86, -11.06, -4.68], ["Mo", -6.37, -9.45, -6.29], ["Mo", -4.73, -7.91, -7.91], ["Mo", -3.31, -6.31, -9.43], ["Mo", -11.0, -17.33, 1.64], ["Mo", -9.43, -15.77, -0.03], ["Mo", -7.84, -14.14, -1.54], ["Mo", -6.3, -12.62, -3.14], ["Mo", -4.77, -11.05, -4.72], ["Mo", -3.27, -9.49, -6.28], ["Mo", -7.92, -17.38, 1.53], ["Mo", -6.29, -15.79, 0.01], ["Mo", -4.75, -14.2, -1.62], ["Mo", -3.2, -12.61, -3.13], ["Mo", -1.71, -11.04, -4.75], ["Mo", -3.17, -15.8, -0.02], ["Mo", -1.69, -14.28, -1.58], ["Mo", -0.02, -15.74, -0.01], ["Mo", -14.09, -7.9, -4.72], ["Mo", -12.63, -6.33, -6.32], ["Mo", -14.25, -11.2, -1.6], ["Mo", -12.58, -9.51, -3.18], ["Mo", -11.07, -7.84, -4.71], ["Mo", -9.49, -6.34, -6.32], ["Mo", -12.51, -12.54, -0.03], ["Mo", -10.98, -11.08, -1.61], ["Mo", -9.46, -9.45, -3.19], ["Mo", -7.87, -7.85, -4.68], ["Mo", -6.34, -6.31, -6.33], ["Mo", -4.78, -4.76, -7.89], ["Mo", -12.52, -15.85, 3.17], ["Mo", -11.07, -14.23, 1.56], ["Mo", -9.44, -12.62, 0.0], ["Mo", -7.89, -11.04, -1.57], ["Mo", -6.33, -9.47, -3.14], ["Mo", -4.79, -7.93, -4.79], ["Mo", -3.24, -6.24, -6.25], ["Mo", -9.43, -15.76, 3.13], ["Mo", -7.95, -14.16, 1.53], ["Mo", -6.31, -12.61, -0.02], ["Mo", -4.76, -11.07, -1.59], ["Mo", -3.21, -9.45, -3.17], ["Mo", -1.57, -8.01, -4.75], ["Mo", -4.75, -14.2, 1.44], ["Mo", -3.19, -12.62, 0.02], ["Mo", -1.69, -11.0, -1.61], ["Mo", -0.11, -9.6, -3.15], ["Mo", -1.56, -14.3, 1.56], ["Mo", 1.64, -14.23, 1.62], ["Mo", -15.85, -6.28, -3.24], ["Mo", -12.56, -6.26, -3.19], ["Mo", -10.99, -7.87, -1.65], ["Mo", -9.43, -6.29, -3.14], ["Mo", -7.87, -4.79, -4.79], ["Mo", -12.54, -12.6, 3.08], ["Mo", -10.94, -11.13, 1.56], ["Mo", -9.45, -9.47, -0.07], ["Mo", -7.91, -7.89, -1.6], ["Mo", -6.3, -6.31, -3.16], ["Mo", -4.8, -4.72, -4.78], ["Mo", -11.09, -14.22, 4.7], ["Mo", -9.42, -12.64, 3.11], ["Mo", -7.87, -11.06, 1.55], ["Mo", -6.33, -9.49, -0.01], ["Mo", -4.83, -7.98, -1.59], ["Mo", -1.6, -4.63, -4.77], ["Mo", -9.47, -15.76, 6.28], ["Mo", -8.03, -14.21, 4.72], ["Mo", -6.28, -12.63, 3.15], ["Mo", -4.79, -11.04, 1.5], ["Mo", -3.18, -9.44, -0.03], ["Mo", -1.46, -7.95, -1.56], ["Mo", -4.64, -14.29, 4.81], ["Mo", -1.6, -10.97, 1.53], ["Mo", -0.05, -9.56, 0.02], ["Mo", -1.49, -14.21, 4.8], ["Mo", -0.1, -12.62, 3.09], ["Mo", -12.61, -12.61, 6.39], ["Mo", -14.21, -4.73, -1.57], ["Mo", -14.35, -7.81, 1.54], ["Mo", -12.58, -6.25, 0.04], ["Mo", -11.09, -4.78, -1.55], ["Mo", -11.06, -7.86, 1.45], ["Mo", -9.44, -6.3, 0.02], ["Mo", -7.86, -4.81, -1.57], ["Mo", -6.37, -3.16, -3.16], ["Mo", -9.44, -9.39, 3.08], ["Mo", -7.88, -7.98, 1.46], ["Mo", -6.3, -6.33, 0.01], ["Mo", -4.84, -4.66, -1.6], ["Mo", -3.24, -3.22, -3.19], ["Mo", -11.08, -14.22, 7.79], ["Mo", -9.4, -12.65, 6.38], ["Mo", -7.99, -11.05, 4.62], ["Mo", -6.32, -9.46, 3.18], ["Mo", -4.74, -8.0, 1.57], ["Mo", -1.47, -4.63, -1.58], ["Mo", -7.89, -14.3, 7.92], ["Mo", -4.7, -10.99, 4.66], ["Mo", -3.21, -9.54, 3.1], ["Mo", -1.53, -7.91, 1.62], ["Mo", -0.09, -6.28, 0.02], ["Mo", -3.18, -12.63, 6.31], ["Mo", -1.52, -11.0, 4.76], ["Mo", -0.05, -9.58, 3.09], ["Mo", -0.08, -12.6, 6.36], ["Mo", 1.62, -11.05, 4.76], ["Mo", -14.16, -4.75, 1.55], ["Mo", -12.6, -6.31, 3.17], ["Mo", -11.12, -4.68, 1.52], ["Mo", -9.47, -3.14, -0.04], ["Mo", -12.65, -9.41, 6.38], ["Mo", -11.16, -7.93, 4.81], ["Mo", -7.91, -4.63, 1.46], ["Mo", -6.33, -3.14, 0.0], ["Mo", -11.1, -11.04, 7.8], ["Mo", -9.39, -9.39, 6.33], ["Mo", -7.93, -7.97, 4.65], ["Mo", -4.75, -4.61, 1.57], ["Mo", -3.22, -3.19, 0.06], ["Mo", -7.99, -11.0, 7.87], ["Mo", -4.6, -7.85, 4.76], ["Mo", -3.24, -6.27, 3.09], ["Mo", -1.53, -4.67, 1.62], ["Mo", 0.02, -3.19, 0.05], ["Mo", -0.04, -6.21, 3.08], ["Mo", -12.68, -3.13, 3.16], ["Mo", -12.6, -6.28, 6.31], ["Mo", -11.17, -4.64, 4.72], ["Mo", -9.5, -3.17, 3.13], ["Mo", -7.84, -1.61, 1.65], ["Mo", -7.94, -4.59, 4.66], ["Mo", -6.32, -3.15, 3.18], ["Mo", -4.74, -1.55, 1.59], ["Mo", -3.24, -6.37, -12.54], ["In", -1.66, -14.23, -7.91], ["In", -12.61, -12.58, -6.34], ["In", -12.65, -18.96, 0.06], ["In", -9.44, -15.79, -3.14], ["In", -14.18, -14.21, -1.58], ["In", -9.45, -9.45, -6.33], ["In", -1.63, -7.88, -7.88], ["In", 0.0, -12.65, -3.17], ["In", -6.31, -15.76, 3.15], ["In", 0.01, -12.62, -0.02], ["In", -14.21, -7.81, -1.59], ["In", -12.66, -9.54, -0.03], ["In", -3.15, -6.32, -3.16], ["In", -3.15, -12.65, 3.14], ["In", -12.68, -9.46, 3.1], ["In", -11.0, -11.03, 4.77], ["In", -3.17, -6.3, 0.0], ["In", -6.32, -12.64, 6.3], ["In", -9.52, -6.31, 3.11], ["In", -6.3, -6.3, 3.15], ["In", -1.62, -1.59, -1.6], ["In", -9.51, -12.63, 9.5], ["In", -6.29, -9.42, 6.3], ["In", -1.62, -7.89, 4.71]]}, "run_times": ["relaxations with the learned potential PET-MAD, and not DFT, 4 runs (200 atoms): 27 to 41 s each on 4 vCPUs (AMD EPYC, Intel Xeon).", "PBEsol relaxation, in VASP, 8 runs (200 atoms): 320 to 2,354 s each on 32 vCPUs (AMD EPYC, Intel Xeon).", "r²SCAN single point with optical matrix elements, in VASP, 6 runs (200 atoms): 2,181 to 4,440 s each on 32 vCPUs (AMD EPYC, Intel Xeon).", "PBEsol single point with optical matrix elements, in VASP, 6 runs (200 atoms): 1,168 to 2,734 s each on 32 vCPUs (AMD EPYC, Intel Xeon).", "LDA single point with optical matrix elements, in VASP, 6 runs (200 atoms): 1,130 to 2,623 s each on 32 vCPUs (AMD EPYC, Intel Xeon)."]}